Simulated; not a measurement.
{"material": "amorphous Sc₀.₆Nd₀.₄O₁.₅ on 4H-SiC", "family": "amorphous insulators on GaN and silicon carbide", "design": {"channel": "4H-SiC", "host": "Sc", "guest": "Nd", "share": 0.4, "nitrogen": 0}, "what": "one cell of amorphous Sc₀.₆Nd₀.₄O₁.₅", "formula": "Nd16Sc24O60", "method": "Quenched from the melt with the learned potential PET-MAD, which also gave the vibrations, and relaxed with its cell in r²SCAN (our DFT code). The gap with vibrations is from one snapshot, so its difference from the gap at rest is noisy. A gap is at Γ. It passes over one filled level for every 20 anions, and up to as many empty ones that are spread over fewer than ten atoms. The optical permittivity is from r²SCAN in VASP.", "check_against_measurements": {"summary": "Barriers for holes were compared with 18 photoemission values from three groups, mostly of simple oxides on GaN. A change of insulator within one group's values was 0.63 eV off, against 1.03 eV for predicting no change, but among the metal oxides alone it was hardly better than predicting no change. Barriers for electrons failed the same check (1.6 eV off, no better than no change), and oxynitrides, the interface's own dipole and the other properties are unchecked.", "properties": {"barrier for holes": {"bar": "missed, with an error in a change of 0.63 eV, where 0.5 was allowed and predicting no change gives 1.03", "least_change_taken_as_resolved": "0.65 eV"}}, "failed": {"barrier for electrons": "an error in a change of 1.63 eV, against a bar of 0.50 and 1.60 for predicting no change"}}, "known_limit": "Against 12 measured cases on GaN and SiC, ten of this method's conduction edges were within about 0.8 eV, as often high as low. MgO's was about 3 eV too low, and that of an oxide of Al and Ti 1.5 eV too high. So a change in the barrier for electrons between insulators was no better than predicting none. Where our DFT code holds a lanthanide's 4f shell in the core, it uses pslibrary's PAW files with an added f projector. That projector was set by agreement with VASP, so a repeat in VASP isn't wholly independent.", "caveats": ["The learned potential treated Nd as La. DFT has Nd with its 4f shell in the core, so the edges leave out any 4f levels.", "By our own rule, a cell is partly crystallised if its cations' strongest Bragg peak is over half a perfect crystal's. Glassy ones have 0.15 to 0.4 of it, and some lie between.", "The hybrid's gaps of these glasses can miss those of real films by about 2 eV either way. Silica's is 9.9 eV against a measured 8.9 (Afanas'ev and Stesmans, 2000), and MgO's barriers on GaN are 2.3 eV for holes and 0.1 for electrons, against a measured 1.2 and 2.8 (Supardan and colleagues, 2019)."], "quench_ps": 13.8, "partly_crystallised": false, "density_g_cm3": 4.897, "optical_permittivity_zz": 4.041, "gap_ev": {"r2scan": 3.806, "hse06": 4.851, "dielectric_dependent_pbe0": 5.575, "dielectric_dependent_pbe0_with_vibrations": 5.266}, "cations": {"Nd": {"anions_around": 6.625, "median_bond_angstrom": 2.437}, "Sc": {"anions_around": 5.458, "median_bond_angstrom": 2.088}}, "largest_force_left_ev_angstrom": 0.035, "structure_from_learned_potential": {"lattice_angstrom": [[11.48, 0.0, 0.0], [0.0, 11.48, 0.0], [0.0, 0.0, 11.48]], "sites_fractional": [["O", 0.6911, 0.4016, 0.9848], ["Nd", 0.6764, 0.192, 0.5377], ["Sc", 0.0248, 0.0324, 0.5904], ["O", 0.683, 0.8216, 0.056], ["Nd", 0.9828, 0.8189, 0.1441], ["O", 0.4155, 0.6026, 0.1246], ["Sc", 0.5324, 0.4867, 0.0482], ["Nd", 0.4484, 0.0671, 0.243], ["O", 0.8426, 0.4531, 0.7512], ["Sc", 0.5824, 0.9479, 0.6336], ["Sc", 0.2473, 0.8115, 0.686], ["O", 0.7941, 0.1766, 0.3598], ["O", 0.7217, 0.8662, 0.744], ["O", 0.5942, 0.3713, 0.7284], ["O", 0.2746, 0.7108, 0.5383], ["Sc", 0.8161, 0.0327, 0.7675], ["O", 0.0785, 0.2552, 0.1672], ["O", 0.2486, 0.5521, 0.3163], ["Sc", 0.4859, 0.6871, 0.8175], ["O", 0.9223, 0.6312, 0.1681], ["O", 0.2363, 0.9493, 0.7984], ["Nd", 0.3416, 0.97, 0.983], ["O", 0.2932, 0.1087, 0.1246], ["O", 0.6207, 0.784, 0.5436], ["O", 0.8809, 0.1352, 0.6307], ["O", 0.4331, 0.8131, 0.6935], ["O", 0.5722, 0.3482, 0.4551], ["O", 0.7868, 0.6553, 0.8268], ["O", 0.589, 0.7085, 0.2691], ["Sc", 0.7762, 0.8111, 0.9101], ["Sc", 0.6986, 0.9964, 0.0936], ["Sc", 0.1318, 0.2976, 0.5994], ["O", 0.2816, 0.0704, 0.3669], ["O", 0.5862, 0.6126, 0.9457], ["O", 0.9924, 0.5634, 0.4165], ["O", 0.4599, 0.061, 0.5779], ["Sc", 0.0789, 0.8835, 0.8768], ["O", 0.8119, 0.8056, 0.3538], ["Nd", 0.258, 0.6474, 0.9803], ["Sc", 0.6188, 0.8478, 0.3761], ["O", 0.3584, 0.5719, 0.8131], ["O", 0.6407, 0.9816, 0.2601], ["O", 0.422, 0.7829, 0.949], ["Sc", 0.9027, 0.51, 0.5582], ["Nd", 0.766, 0.6091, 0.2977], ["O", 0.1434, 0.7269, 0.7968], ["Sc", 0.4554, 0.7223, 0.5429], ["Sc", 0.7399, 0.71, 0.6523], ["Nd", 0.0022, 0.7833, 0.4627], ["O", 0.7341, 0.1851, 0.0881], ["Sc", 0.9123, 0.2918, 0.3827], ["Sc", 0.7358, 0.344, 0.1488], ["O", 0.0664, 0.2599, 0.7651], ["Nd", 0.9383, 0.1442, 0.0378], ["O", 0.6099, 0.4466, 0.2046], ["O", 0.5985, 0.6059, 0.7026], ["Sc", 0.3028, 0.0238, 0.5277], ["Sc", 0.1894, 0.2012, 0.2947], ["O", 0.4429, 0.3618, 0.9728], ["O", 0.2846, 0.3686, 0.5957], ["O", 0.4567, 0.5523, 0.5007], ["O", 0.9474, 0.78, 0.9397], ["Sc", 0.9, 0.2885, 0.7241], ["Nd", 0.2572, 0.2923, 0.0437], ["O", 0.6847, 0.9944, 0.4894], ["O", 0.1709, 0.8274, 0.0304], ["Nd", 0.3918, 0.3747, 0.7652], ["O", 0.8759, 0.9974, 0.1749], ["Sc", 0.6929, 0.5038, 0.8324], ["Nd", 0.9798, 0.6009, 0.8146], ["Sc", 0.8145, 0.0027, 0.3474], ["Nd", 0.2031, 0.536, 0.5091], ["Nd", 0.4409, 0.4471, 0.324], ["Nd", 0.6244, 0.2061, 0.9059], ["O", 0.9827, 0.9552, 0.7392], ["O", 0.8033, 0.9891, 0.9408], ["O", 0.1622, 0.9049, 0.562], ["O", 0.7386, 0.5689, 0.5088], ["Nd", 0.06, 0.4946, 0.2173], ["O", 0.8494, 0.3419, 0.5355], ["O", 0.0895, 0.0559, 0.9444], ["Sc", 0.1705, 0.119, 0.7992], ["O", 0.3229, 0.3012, 0.2518], ["O", 0.1091, 0.7781, 0.2944], ["O", 0.1488, 0.4853, 0.0311], ["O", 0.1786, 0.1266, 0.6133], ["Nd", 0.3039, 0.7592, 0.2927], ["O", 0.0887, 0.283, 0.422], ["O", 0.6497, 0.0904, 0.7285], ["O", 0.3054, 0.2021, 0.8605], ["O", 0.8306, 0.2024, 0.8559], ["Sc", 0.5267, 0.751, 0.0991], ["O", 0.4134, 0.8771, 0.1662], ["O", 0.9624, 0.9814, 0.4389], ["Sc", 0.6018, 0.4764, 0.5687], ["O", 0.437, 0.8522, 0.4197], ["O", 0.5386, 0.0587, 0.0306], ["O", 0.0557, 0.46, 0.6358], ["O", 0.8666, 0.3997, 0.2499], ["O", 0.9174, 0.6784, 0.6305]]}, "structure_after_r2scan": {"lattice_angstrom": [[11.037, -0.002, -0.466], [-0.002, 11.661, 0.317], [-0.466, 0.317, 11.481]], "sites_fractional": [["O", 0.6644, 0.3808, 0.9866], ["Nd", 0.6523, 0.1811, 0.529], ["Sc", 0.0115, 0.0381, 0.604], ["O", 0.709, 0.808, 0.0654], ["Nd", 0.9537, 0.8102, 0.1556], ["O", 0.4221, 0.6012, 0.1313], ["Sc", 0.5276, 0.4767, 0.0486], ["Nd", 0.45, 0.0204, 0.3012], ["O", 0.846, 0.4492, 0.7622], ["Sc", 0.5806, 0.9393, 0.6182], ["Sc", 0.2508, 0.8102, 0.7012], ["O", 0.7732, 0.1957, 0.3427], ["O", 0.7229, 0.8641, 0.7399], ["O", 0.5755, 0.3764, 0.7396], ["O", 0.2476, 0.7161, 0.5494], ["Sc", 0.8115, 0.0308, 0.7735], ["O", 0.0769, 0.2524, 0.1491], ["O", 0.2301, 0.5605, 0.2922], ["Sc", 0.4968, 0.6993, 0.8123], ["O", 0.9201, 0.6205, 0.1717], ["O", 0.2485, 0.9509, 0.809], ["Nd", 0.3679, 0.9677, 0.993], ["O", 0.3682, 0.1117, 0.1331], ["O", 0.6165, 0.7827, 0.5349], ["O", 0.8593, 0.1393, 0.6292], ["O", 0.4378, 0.8282, 0.6767], ["O", 0.5668, 0.356, 0.4625], ["O", 0.7873, 0.6499, 0.8339], ["O", 0.6065, 0.683, 0.2728], ["Sc", 0.7823, 0.802, 0.9117], ["Sc", 0.7009, 0.9876, 0.0819], ["Sc", 0.1163, 0.3148, 0.602], ["O", 0.2542, 0.0762, 0.3676], ["O", 0.5886, 0.6031, 0.9486], ["O", 0.9875, 0.5735, 0.4291], ["O", 0.459, 0.0609, 0.5305], ["Sc", 0.096, 0.8782, 0.8991], ["O", 0.8256, 0.7901, 0.3485], ["Nd", 0.276, 0.6282, 0.9695], ["Sc", 0.6466, 0.8201, 0.364], ["O", 0.3531, 0.6035, 0.7881], ["O", 0.6481, 0.965, 0.2477], ["O", 0.433, 0.7801, 0.9434], ["Sc", 0.9173, 0.5233, 0.5784], ["Nd", 0.7881, 0.5861, 0.3098], ["O", 0.1457, 0.7369, 0.8173], ["Sc", 0.4344, 0.7298, 0.5288], ["Sc", 0.7414, 0.7052, 0.654], ["Nd", 0.0174, 0.7923, 0.4701], ["O", 0.7344, 0.1694, 0.0781], ["Sc", 0.9084, 0.3003, 0.3936], ["Sc", 0.725, 0.3081, 0.1692], ["O", 0.0717, 0.2616, 0.7698], ["Nd", 0.9456, 0.129, 0.0353], ["O", 0.5984, 0.4161, 0.2075], ["O", 0.5937, 0.6045, 0.702], ["Sc", 0.2807, 0.0388, 0.5331], ["Sc", 0.1834, 0.2223, 0.3007], ["O", 0.3714, 0.4207, 0.9751], ["O", 0.2813, 0.3722, 0.5909], ["O", 0.4363, 0.5633, 0.4866], ["O", 0.9579, 0.7752, 0.9497], ["Sc", 0.8967, 0.287, 0.7326], ["Nd", 0.2638, 0.2585, 0.0447], ["O", 0.6697, 0.9956, 0.4661], ["O", 0.1941, 0.8124, 0.0535], ["Nd", 0.372, 0.3996, 0.7705], ["O", 0.8851, 0.0013, 0.1834], ["Sc", 0.6906, 0.4972, 0.8403], ["Nd", 0.989, 0.6018, 0.835], ["Sc", 0.8061, 0.0208, 0.3394], ["Nd", 0.2033, 0.5416, 0.4941], ["Nd", 0.4343, 0.4632, 0.311], ["Nd", 0.6186, 0.1999, 0.8878], ["O", 0.9936, 0.9811, 0.7675], ["O", 0.8243, 0.9743, 0.9467], ["O", 0.1555, 0.9173, 0.5811], ["O", 0.7371, 0.5596, 0.5205], ["Nd", 0.0597, 0.4799, 0.1888], ["O", 0.9074, 0.3473, 0.5543], ["O", 0.1357, 0.0753, 0.9673], ["Sc", 0.185, 0.1198, 0.8047], ["O", 0.3048, 0.3257, 0.2416], ["O", 0.1025, 0.8035, 0.2996], ["O", 0.1048, 0.5182, 0.0011], ["O", 0.1654, 0.1403, 0.6131], ["Nd", 0.2828, 0.7546, 0.2439], ["O", 0.0893, 0.3073, 0.4102], ["O", 0.6377, 0.0864, 0.7129], ["O", 0.3344, 0.2091, 0.8573], ["O", 0.8264, 0.191, 0.8576], ["Sc", 0.5418, 0.7397, 0.101], ["O", 0.4401, 0.8652, 0.1624], ["O", 0.943, 0.9821, 0.4565], ["Sc", 0.5862, 0.4803, 0.5724], ["O", 0.4166, 0.8388, 0.3913], ["O", 0.5602, 0.0296, 0.9681], ["O", 0.085, 0.4846, 0.6559], ["O", 0.8648, 0.3966, 0.2492], ["O", 0.9209, 0.6892, 0.6365]]}, "run_times": ["r²SCAN and HSE06 on the channel's crystal in our DFT code (8 atoms): 8 s on 16 vCPUs (Intel Xeon).", "melt, quench and vibrations of the glass with PET-MAD, 6 runs (100 atoms): 1,866 to 2,410 s each on 4 vCPUs (AMD EPYC).", "r²SCAN relaxation of the glass in our DFT code, 6 runs (100 atoms): 158 to 537 s each on 16 vCPUs (AMD EPYC).", "levels of the glass in our DFT code, once with HSE06 and twice with dielectric-dependent PBE0, 6 runs (100 atoms): 248 to 1,832 s each on 16 vCPUs (AMD EPYC, Intel Xeon).", "melt and quench of the insulator on the channel with PET-MAD, 10 runs (275 atoms): 833 to 2,153 s each on 16 vCPUs (AMD EPYC, Intel Xeon).", "r²SCAN relaxation of the stack in our DFT code, 10 runs (371 atoms): 246 to 1,046 s each on 16 vCPUs (AMD EPYC, Intel Xeon)."]}